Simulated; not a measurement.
{"series": "on several surfaces: MgCp₂ binds at X–H and loses Cp as CpH", "what_changes": "the surface", "about": "These values are gathered from the members' own records, and the series may have further members that aren't given here. A pair of members is compared in the methods that have both. The methods disagree on it if two put it in opposite orders, each by more than any stated margin, and it's otherwise too close to tell if one is within that margin. Signs are counted likewise. A percentage is null where the mean size is within the margin. Agreement between methods doesn't show that they're right.", "quantities": [{"quantity": "the barrier from the lowest earlier minimum on the surface to the saddle, in eV"}, {"quantity": "the largest rise on the whole way from the reactants to the products, any desorption included, in eV"}, {"quantity": "the saddle's energy from the gas, in eV"}, {"quantity": "the adsorption energy, in eV", "methods_and_checks": [{"for": ["AlN(10-10), with one NH₂ on each top Al and one H on each top N", "Ge(100)-(2×1), with one OH and one H on each dimer, and every OH on the same side of the row", "TiN(111), with a full layer of NH in the places of the next N", "chlorinated α-Al₂O₃(0001), with 5.1 terminal Cl and 5.1 bridging OH per nm²", "hydroxylated MgO(111), with 13.1 bridging OH per nm²", "hydroxylated anatase TiO₂(001), with 4.7 terminal OH per nm²", "hydroxylated bixbyite In₂O₃(111), with 3.4 bridging OH per nm²", "hydroxylated monoclinic HfO₂(-111), with 2.3 terminal OH, 2.3 bridging OH and 2.3 H₂O per nm²", "hydroxylated monoclinic HfO₂(001), with 7.6 bridging OH per nm²", "hydroxylated monoclinic ZrO₂(-111), with 2.3 terminal OH, 2.3 bridging OH and 2.3 H₂O per nm²", "hydroxylated wurtzite ZnO(10-10), with 3.0 terminal OH, 3.0 bridging OH and 3.0 H₂O per nm²", "hydroxylated α-Al₂O₃(0001), with 15.3 bridging OH per nm²", "hydroxylated β-Ga₂O₃(010), with 5.8 terminal OH and 5.8 bridging OH per nm²", "α-cristobalite SiO₂(101) with 4.9 single silanols per nm²", "β-Si₃N₄(0001) with 6.0 NH₂ and 6.0 NH per nm²"], "about": "Plane-wave PAW DFT on slabs in the DFT code, with no zero-point terms. A learned potential proposed the structures, r²SCAN+rVV10 converged them, and any other method is a single point on those. This sort of step missed our check against measurements. Against 4 measured apparent activation energies, of silanes with silica's OH and of water with Al–CH₃, with zero-point terms added, r²SCAN+rVV10 was off by 0.27 eV on average (31% of their mean size), and too low in 2. On the same structures the error was 0.26 eV (30%) in HSE06-D3(BJ), 0.28 eV (33%) in rev-vdW-DF2, 0.48 eV (56%) in RPBE. Of 5 differences over 0.3 eV between those cases, r²SCAN+rVV10 had the right sign in 3, and was off by 0.45 eV (55%) on average. One reference was measured in supercritical CO₂, and one is our slope through two measured rates. No barrier of a metal precursor, or on a nitride, was checked. As a rough test of energies, one molecule's ligand exchanges in r²SCAN+rVV10 released this share of a whole cycle's measured heat, which includes the film's condensation: 72% for Al₂O₃. RPBE has no dispersion term, so can put a state that dispersion binds, as it does a large adsorbed molecule, far too high. The methods' agreement is therefore also counted without it."}, {"for": ["Ge(100)-(2×1), with one H on each dimer atom", "Si(100)-(2×1), with one H on each dimer atom", "Si₀.₅Ge₀.₅(100)-(2×1), with one H on each dimer atom"], "about": "Plane-wave PAW DFT on slabs in the DFT code, with no zero-point terms. A learned potential proposed the structures, r²SCAN+rVV10 converged them, and any other method is a single point on those. This sort of step hasn't been checked against measurements. Where 17 of our saddles' energies from the gas were set against experiments, mostly for small molecules on silicon and metals, r²SCAN+rVV10 was off by 0.38 eV on average (70% of their mean size), and too low in 16. On the same structures the error was 0.30 eV (55%) in rev-vdW-DF2, 0.28 eV (51%) in RPBE. RPBE has no dispersion term, so can put a state that dispersion binds, as it does a large adsorbed molecule, far too high. The methods' agreement is therefore also counted without it."}], "members": [{"member": "AlN(10-10), with one NH₂ on each top Al and one H on each top N", "note": "Its own record lists a doubt. Its path starts with a bond already parted, so its barrier may be only a later part's.", "r²SCAN+rVV10": -1.12, "HSE06-D3(BJ)": -1.33, "rev-vdW-DF2": -0.96, "RPBE": 0.72, "ωB97M-V": -1.18}, {"member": "Ge(100)-(2×1), with one H on each dimer atom", "r²SCAN+rVV10": -0.48, "HSE06-D3(BJ)": -0.61, "rev-vdW-DF2": -0.42, "RPBE": 0.38, "ωB97M-V": -0.59}, {"member": "Ge(100)-(2×1), with one OH and one H on each dimer, and every OH on the same side of the row", "note": "Its own record lists a doubt. Its path starts with a bond already parted, so its barrier may be only a later part's.", "r²SCAN+rVV10": -1.03, "HSE06-D3(BJ)": -1.15, "rev-vdW-DF2": -0.94, "RPBE": 0.75, "ωB97M-V": -1.15}, {"member": "Si(100)-(2×1), with one H on each dimer atom", "r²SCAN+rVV10": -0.48, "HSE06-D3(BJ)": -0.62, "rev-vdW-DF2": -0.47, "RPBE": 0.35, "ωB97M-V": -0.6}, {"member": "Si₀.₅Ge₀.₅(100)-(2×1), with one H on each dimer atom", "r²SCAN+rVV10": -0.48, "HSE06-D3(BJ)": -0.61, "rev-vdW-DF2": -0.44, "RPBE": 0.36, "ωB97M-V": -0.6}, {"member": "TiN(111), with a full layer of NH in the places of the next N", "note": "Its own record lists a doubt. Its barrier is out of a deeper well, in which a bond has already changed.", "r²SCAN+rVV10": -0.55, "rev-vdW-DF2": -0.46, "RPBE": 0.31}, {"member": "chlorinated α-Al₂O₃(0001), with 5.1 terminal Cl and 5.1 bridging OH per nm²", "r²SCAN+rVV10": -0.31, "HSE06-D3(BJ)": -0.38, "rev-vdW-DF2": -0.27, "RPBE": 0.17, "ωB97M-V": -0.35}, {"member": "hydroxylated MgO(111), with 13.1 bridging OH per nm²", "note": "Its own record lists a doubt. Its path starts with a bond already parted, so its barrier may be only a later part's.", "r²SCAN+rVV10": -1.51, "HSE06-D3(BJ)": -1.96, "rev-vdW-DF2": -1.44, "RPBE": 0.24, "ωB97M-V": -1.5}, {"member": "hydroxylated anatase TiO₂(001), with 4.7 terminal OH per nm²", "note": "Its own record lists a doubt. Its largest rise ends at a product far above its lowest.", "r²SCAN+rVV10": -0.98, "HSE06-D3(BJ)": -1.1, "rev-vdW-DF2": -0.88, "RPBE": 0.32}, {"member": "hydroxylated bixbyite In₂O₃(111), with 3.4 bridging OH per nm²", "note": "Its own record lists a doubt. In its adsorbed state a bond of the surface's own has already changed. Its path starts with a bond already parted, so its barrier may be only a later part's.", "r²SCAN+rVV10": -1.71, "HSE06-D3(BJ)": -1.85, "rev-vdW-DF2": -1.34, "RPBE": 0.44}, {"member": "hydroxylated monoclinic HfO₂(-111), with 2.3 terminal OH, 2.3 bridging OH and 2.3 H₂O per nm²", "note": "Its value was withheld."}, {"member": "hydroxylated monoclinic HfO₂(001), with 7.6 bridging OH per nm²", "note": "Its own record lists a doubt. Its path starts with a bond already parted, so its barrier may be only a later part's. Its largest rise ends at a product far above its lowest.", "r²SCAN+rVV10": -1.19, "HSE06-D3(BJ)": -1.4, "rev-vdW-DF2": -0.92, "RPBE": 0.74, "ωB97M-V": -1.26}, {"member": "hydroxylated monoclinic ZrO₂(-111), with 2.3 terminal OH, 2.3 bridging OH and 2.3 H₂O per nm²", "note": "Its value was withheld."}, {"member": "hydroxylated wurtzite ZnO(10-10), with 3.0 terminal OH, 3.0 bridging OH and 3.0 H₂O per nm²", "note": "Its own record lists a doubt. In its adsorbed state a bond of the surface's own has already changed. Its path starts with a bond already parted, so its barrier may be only a later part's.", "r²SCAN+rVV10": -1.43, "HSE06-D3(BJ)": -1.43, "rev-vdW-DF2": -1.13, "RPBE": 0.48}, {"member": "hydroxylated α-Al₂O₃(0001), with 15.3 bridging OH per nm²", "note": "Its own record lists a doubt. Its largest rise ends at a product far above its lowest.", "r²SCAN+rVV10": -1.12, "HSE06-D3(BJ)": -1.4, "rev-vdW-DF2": -1.08, "RPBE": 0.43, "ωB97M-V": -1.11}, {"member": "hydroxylated β-Ga₂O₃(010), with 5.8 terminal OH and 5.8 bridging OH per nm²", "note": "Its own record lists a doubt. Its path starts with a bond already parted, so its barrier may be only a later part's. Its largest rise ends at a product far above its lowest.", "r²SCAN+rVV10": -1.68, "HSE06-D3(BJ)": -1.78, "rev-vdW-DF2": -1.42, "RPBE": 0.35}, {"member": "α-cristobalite SiO₂(101) with 4.9 single silanols per nm²", "r²SCAN+rVV10": -0.84, "HSE06-D3(BJ)": -0.92, "rev-vdW-DF2": -0.73, "RPBE": 0.27, "ωB97M-V": -0.83}, {"member": "β-Si₃N₄(0001) with 6.0 NH₂ and 6.0 NH per nm²", "note": "Its own record lists a doubt. Its path starts with a bond already parted, so its barrier may be only a later part's.", "r²SCAN+rVV10": -0.73, "HSE06-D3(BJ)": -0.85, "rev-vdW-DF2": -0.61, "RPBE": 0.64, "ωB97M-V": -0.8}], "agreement": {"margin": 0.03, "all methods but RPBE": {"on_each_member's_sign": {"agree": 16, "disagree": 0}, "on_each_pair's_order": {"agree": 103, "disagree": 7, "too_close_to_tell": 10}}, "all methods": {"on_each_member's_sign": {"agree": 0, "disagree": 16}, "on_each_pair's_order": {"agree": 34, "disagree": 69, "too_close_to_tell": 17}}, "rev-vdW-DF2 against r²SCAN+rVV10": {"on_each_member's_sign": {"agree": 16, "disagree": 0}, "on_each_pair's_order": {"agree": 107, "disagree": 3, "too_close_to_tell": 10}, "mean_difference": 0.133, "mean_absolute_difference_as_percent_of_the_mean_size": 13.6, "mean_absolute_difference_in_changes_between_members_as_percent_of_their_mean_size": 22.4}, "HSE06-D3(BJ) against r²SCAN+rVV10": {"on_each_member's_sign": {"agree": 15, "disagree": 0}, "on_each_pair's_order": {"agree": 95, "disagree": 2, "too_close_to_tell": 8}, "mean_difference": -0.153, "mean_absolute_difference_as_percent_of_the_mean_size": 15.2, "mean_absolute_difference_in_changes_between_members_as_percent_of_their_mean_size": 20.0}, "ωB97M-V against r²SCAN+rVV10": {"on_each_member's_sign": {"agree": 11, "disagree": 0}, "on_each_pair's_order": {"agree": 48, "disagree": 1, "too_close_to_tell": 6}, "mean_difference": -0.0618, "mean_absolute_difference_as_percent_of_the_mean_size": 8.0, "mean_absolute_difference_in_changes_between_members_as_percent_of_their_mean_size": 13.9}, "RPBE against r²SCAN+rVV10": {"on_each_member's_sign": {"agree": 0, "disagree": 16}, "on_each_pair's_order": {"agree": 39, "disagree": 65, "too_close_to_tell": 16}, "mean_difference": 1.41, "mean_absolute_difference_as_percent_of_the_mean_size": 144.4, "mean_absolute_difference_in_changes_between_members_as_percent_of_their_mean_size": 115.7}}}, {"quantity": "the reaction energy, in eV", "methods_and_checks": [{"for": ["AlN(10-10), with one NH₂ on each top Al and one H on each top N", "Ge(100)-(2×1), with one OH and one H on each dimer, and every OH on the same side of the row", "TiN(111), with a full layer of NH in the places of the next N", "chlorinated α-Al₂O₃(0001), with 5.1 terminal Cl and 5.1 bridging OH per nm²", "hydroxylated MgO(111), with 13.1 bridging OH per nm²", "hydroxylated anatase TiO₂(001), with 4.7 terminal OH per nm²", "hydroxylated bixbyite In₂O₃(111), with 3.4 bridging OH per nm²", "hydroxylated monoclinic HfO₂(-111), with 2.3 terminal OH, 2.3 bridging OH and 2.3 H₂O per nm²", "hydroxylated monoclinic HfO₂(001), with 7.6 bridging OH per nm²", "hydroxylated monoclinic ZrO₂(-111), with 2.3 terminal OH, 2.3 bridging OH and 2.3 H₂O per nm²", "hydroxylated wurtzite ZnO(10-10), with 3.0 terminal OH, 3.0 bridging OH and 3.0 H₂O per nm²", "hydroxylated α-Al₂O₃(0001), with 15.3 bridging OH per nm²", "hydroxylated β-Ga₂O₃(010), with 5.8 terminal OH and 5.8 bridging OH per nm²", "α-cristobalite SiO₂(101) with 4.9 single silanols per nm²", "β-Si₃N₄(0001) with 6.0 NH₂ and 6.0 NH per nm²"], "about": "Plane-wave PAW DFT on slabs in the DFT code, with no zero-point terms. A learned potential proposed the structures, r²SCAN+rVV10 converged them, and any other method is a single point on those. This sort of step missed our check against measurements. Against 4 measured apparent activation energies, of silanes with silica's OH and of water with Al–CH₃, with zero-point terms added, r²SCAN+rVV10 was off by 0.27 eV on average (31% of their mean size), and too low in 2. On the same structures the error was 0.26 eV (30%) in HSE06-D3(BJ), 0.28 eV (33%) in rev-vdW-DF2, 0.48 eV (56%) in RPBE. Of 5 differences over 0.3 eV between those cases, r²SCAN+rVV10 had the right sign in 3, and was off by 0.45 eV (55%) on average. One reference was measured in supercritical CO₂, and one is our slope through two measured rates. No barrier of a metal precursor, or on a nitride, was checked. As a rough test of energies, one molecule's ligand exchanges in r²SCAN+rVV10 released this share of a whole cycle's measured heat, which includes the film's condensation: 72% for Al₂O₃. RPBE has no dispersion term, so can put a state that dispersion binds, as it does a large adsorbed molecule, far too high. The methods' agreement is therefore also counted without it."}, {"for": ["Ge(100)-(2×1), with one H on each dimer atom", "Si(100)-(2×1), with one H on each dimer atom", "Si₀.₅Ge₀.₅(100)-(2×1), with one H on each dimer atom"], "about": "Plane-wave PAW DFT on slabs in the DFT code, with no zero-point terms. A learned potential proposed the structures, r²SCAN+rVV10 converged them, and any other method is a single point on those. This sort of step hasn't been checked against measurements. Where 17 of our saddles' energies from the gas were set against experiments, mostly for small molecules on silicon and metals, r²SCAN+rVV10 was off by 0.38 eV on average (70% of their mean size), and too low in 16. On the same structures the error was 0.30 eV (55%) in rev-vdW-DF2, 0.28 eV (51%) in RPBE. RPBE has no dispersion term, so can put a state that dispersion binds, as it does a large adsorbed molecule, far too high. The methods' agreement is therefore also counted without it."}], "members": [{"member": "AlN(10-10), with one NH₂ on each top Al and one H on each top N", "note": "Its own record lists a doubt. Its path starts with a bond already parted, so its barrier may be only a later part's.", "r²SCAN+rVV10": -0.18, "HSE06-D3(BJ)": -0.42, "rev-vdW-DF2": -0.21, "RPBE": 0.35, "ωB97M-V": -0.32}, {"member": "Ge(100)-(2×1), with one H on each dimer atom", "r²SCAN+rVV10": 0.44, "HSE06-D3(BJ)": 0.2, "rev-vdW-DF2": 0.22, "RPBE": 0.28, "ωB97M-V": 0.36}, {"member": "Ge(100)-(2×1), with one OH and one H on each dimer, and every OH on the same side of the row", "note": "Its own record lists a doubt. Its path starts with a bond already parted, so its barrier may be only a later part's.", "r²SCAN+rVV10": -0.72, "HSE06-D3(BJ)": -0.77, "rev-vdW-DF2": -0.8, "RPBE": -0.45, "ωB97M-V": -0.74}, {"member": "Si(100)-(2×1), with one H on each dimer atom", "r²SCAN+rVV10": 0.72, "HSE06-D3(BJ)": 0.46, "rev-vdW-DF2": 0.51, "RPBE": 0.56, "ωB97M-V": 0.62}, {"member": "Si₀.₅Ge₀.₅(100)-(2×1), with one H on each dimer atom", "r²SCAN+rVV10": 0.7, "HSE06-D3(BJ)": 0.44, "rev-vdW-DF2": 0.48, "RPBE": 0.57, "ωB97M-V": 0.62}, {"member": "TiN(111), with a full layer of NH in the places of the next N", "note": "Its own record lists a doubt. Its barrier is out of a deeper well, in which a bond has already changed.", "r²SCAN+rVV10": -0.66, "rev-vdW-DF2": -0.68, "RPBE": -0.18}, {"member": "chlorinated α-Al₂O₃(0001), with 5.1 terminal Cl and 5.1 bridging OH per nm²", "note": "Its value was withheld."}, {"member": "hydroxylated MgO(111), with 13.1 bridging OH per nm²", "note": "Its own record lists a doubt. Its path starts with a bond already parted, so its barrier may be only a later part's.", "r²SCAN+rVV10": -0.8, "HSE06-D3(BJ)": -1.07, "rev-vdW-DF2": -0.84, "RPBE": -0.39, "ωB97M-V": -0.89}, {"member": "hydroxylated anatase TiO₂(001), with 4.7 terminal OH per nm²", "note": "Its own record lists a doubt. Its largest rise ends at a product far above its lowest.", "r²SCAN+rVV10": -1.18, "HSE06-D3(BJ)": -1.23, "rev-vdW-DF2": -1.14, "RPBE": -0.78}, {"member": "hydroxylated bixbyite In₂O₃(111), with 3.4 bridging OH per nm²", "note": "Its own record lists a doubt. Its path starts with a bond already parted, so its barrier may be only a later part's.", "r²SCAN+rVV10": -0.95, "HSE06-D3(BJ)": -1.14, "rev-vdW-DF2": -0.99, "RPBE": -0.69}, {"member": "hydroxylated monoclinic HfO₂(-111), with 2.3 terminal OH, 2.3 bridging OH and 2.3 H₂O per nm²", "note": "Its own record lists a doubt. Its path starts with a bond already parted, so its barrier may be only a later part's.", "r²SCAN+rVV10": -1.44, "HSE06-D3(BJ)": -1.57, "rev-vdW-DF2": -1.3, "RPBE": -0.57, "ωB97M-V": -1.54}, {"member": "hydroxylated monoclinic HfO₂(001), with 7.6 bridging OH per nm²", "note": "Its own record lists a doubt. Its path starts with a bond already parted, so its barrier may be only a later part's. Its largest rise ends at a product far above its lowest.", "r²SCAN+rVV10": -1.85, "HSE06-D3(BJ)": -2.02, "rev-vdW-DF2": -1.78, "RPBE": -1.19, "ωB97M-V": -1.95}, {"member": "hydroxylated monoclinic ZrO₂(-111), with 2.3 terminal OH, 2.3 bridging OH and 2.3 H₂O per nm²", "note": "Its own record lists a doubt. Its path starts with a bond already parted, so its barrier may be only a later part's.", "r²SCAN+rVV10": -1.44, "HSE06-D3(BJ)": -1.6, "rev-vdW-DF2": -1.32, "RPBE": -0.59, "ωB97M-V": -1.55}, {"member": "hydroxylated wurtzite ZnO(10-10), with 3.0 terminal OH, 3.0 bridging OH and 3.0 H₂O per nm²", "note": "Its own record lists a doubt. Its path starts with a bond already parted, so its barrier may be only a later part's.", "r²SCAN+rVV10": -1.3, "HSE06-D3(BJ)": -1.35, "rev-vdW-DF2": -1.2, "RPBE": -0.64}, {"member": "hydroxylated α-Al₂O₃(0001), with 15.3 bridging OH per nm²", "note": "Its own record lists a doubt. Its largest rise ends at a product far above its lowest.", "r²SCAN+rVV10": -1.28, "HSE06-D3(BJ)": -1.49, "rev-vdW-DF2": -1.26, "RPBE": -0.65, "ωB97M-V": -1.39}, {"member": "hydroxylated β-Ga₂O₃(010), with 5.8 terminal OH and 5.8 bridging OH per nm²", "note": "Its own record lists a doubt. Its path starts with a bond already parted, so its barrier may be only a later part's. Its largest rise ends at a product far above its lowest.", "r²SCAN+rVV10": -1.88, "HSE06-D3(BJ)": -1.96, "rev-vdW-DF2": -1.8, "RPBE": -1.26}, {"member": "α-cristobalite SiO₂(101) with 4.9 single silanols per nm²", "r²SCAN+rVV10": -0.81, "HSE06-D3(BJ)": -0.87, "rev-vdW-DF2": -0.86, "RPBE": -0.58, "ωB97M-V": -0.89}, {"member": "β-Si₃N₄(0001) with 6.0 NH₂ and 6.0 NH per nm²", "note": "Its own record lists a doubt. Its path starts with a bond already parted, so its barrier may be only a later part's.", "r²SCAN+rVV10": -0.21, "HSE06-D3(BJ)": -0.44, "rev-vdW-DF2": -0.27, "RPBE": 0.32, "ωB97M-V": -0.31}], "agreement": {"margin": 0.03, "all methods but RPBE": {"on_each_member's_sign": {"agree": 17, "disagree": 0}, "on_each_pair's_order": {"agree": 130, "disagree": 0, "too_close_to_tell": 6}}, "all methods": {"on_each_member's_sign": {"agree": 15, "disagree": 2}, "on_each_pair's_order": {"agree": 113, "disagree": 17, "too_close_to_tell": 6}}, "rev-vdW-DF2 against r²SCAN+rVV10": {"on_each_member's_sign": {"agree": 17, "disagree": 0}, "on_each_pair's_order": {"agree": 130, "disagree": 0, "too_close_to_tell": 6}, "mean_difference": -0.0235, "mean_absolute_difference_as_percent_of_the_mean_size": 9.3, "mean_absolute_difference_in_changes_between_members_as_percent_of_their_mean_size": 13.9}, "HSE06-D3(BJ) against r²SCAN+rVV10": {"on_each_member's_sign": {"agree": 16, "disagree": 0}, "on_each_pair's_order": {"agree": 114, "disagree": 0, "too_close_to_tell": 6}, "mean_difference": -0.166, "mean_absolute_difference_as_percent_of_the_mean_size": 16.7, "mean_absolute_difference_in_changes_between_members_as_percent_of_their_mean_size": 10.1}, "ωB97M-V against r²SCAN+rVV10": {"on_each_member's_sign": {"agree": 12, "disagree": 0}, "on_each_pair's_order": {"agree": 62, "disagree": 0, "too_close_to_tell": 4}, "mean_difference": -0.0925, "mean_absolute_difference_as_percent_of_the_mean_size": 10.5, "mean_absolute_difference_in_changes_between_members_as_percent_of_their_mean_size": 2.8}, "RPBE against r²SCAN+rVV10": {"on_each_member's_sign": {"agree": 15, "disagree": 2}, "on_each_pair's_order": {"agree": 113, "disagree": 15, "too_close_to_tell": 8}, "mean_difference": 0.409, "mean_absolute_difference_as_percent_of_the_mean_size": 47.4, "mean_absolute_difference_in_changes_between_members_as_percent_of_their_mean_size": 39.5}}}]}